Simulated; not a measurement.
{"material": "amorphous SiO₂/largely crystalline HfO₂ with an oxide layer of 50% Sr and 50% V", "family": "dipole layers between amorphous silica and largely crystalline hafnia", "design": {"dopant": "V", "codopant": "Sr", "share": 50}, "added_cations_1e14_per_cm2": {"Sr": 3.63, "V": 3.63}, "method": "Learned potentials made this structure. NEP89 quenched the two films, and PET-MAD relaxed them, and then, with every mass set to 25 u, melted the middle of the stack at 5000 K, held it at 3200 K for 4.5 ps, cooled it to 1400 K in 9 ps and then to 100 K, and relaxed it. r²SCAN at 500 eV (PAW, Γ point, dipole correction) then relaxed it for up to 12 steps, towards 0.12 eV/Å. Atoms tagged 0 stayed where the potentials put them, and those tagged 2 moved as one body. The undoped stacks' and crystalline oxides' values were calculated beforehand in the DFT code, with the same PAW files. A threshold shift is the vacuum step of a blank, which is the same stack with a layer of HfO₂, less this stack's.", "check_against_measurements": "This method missed its check: for six elements, differences between mean shifts were 0.32 V off, where 0.25 was allowed and predicting no change gives 0.44. That supports a large change's direction, and not its size. The other quantities are unchecked. Measured with Sr alone, in other stacks: the most negative of five caps of unknown dose (Kirsch et al., Applied Physics Letters, 2008), whose shifts were 0.25 to 0.6 V in size (Sivasubramani et al., VLSI Symposium 2007). No measured shift was compared for V.", "limits": "There is no silicon channel, gate metal or fixed charge, and the layer was put at the interface by hand. The potentials have no explicit long-range electrostatics. PET-MAD's energies favour large dipoles more than r²SCAN's do, so it probably exaggerates differences between layers. The slab's free faces can set its gap. The melt's height is fixed by an assumed volume for each oxide, which the added thickness mostly repeats.", "note": "This is one small glass. Its step scatters from glass to glass by 0.6 to 1.2 V, depending on the layer, so only the mean of many is a prediction. A state's shares are as the DFT code divides it among the atoms, and another division would give other shares.", "zero_of_the_shifts": "The blank only adds HfO₂ to HfO₂, which should shift nothing, yet its vacuum step lies 0.26 ± 0.05 V from that of the stack with no layer, for an unknown cause. So the zero of these shifts is unsure by about that much, and those from the blank were mostly more negative than the measured ones.", "threshold_shift_of_all_cells_V": {"mean": -0.648, "standard_error": 0.08, "cells": 126, "mean_from_the_stack_with_no_layer": -0.387}, "r2SCAN": {"vacuum_step_hafnia_less_silica_eV": -0.971, "slab_gap_eV": 2.634, "highest_filled_state_shares": {"Si": 0.03, "O": 0.95, "Hf": 0.0, "V": 0.0, "Sr": 0.02}, "lowest_empty_state_shares": {"Si": 0.01, "O": 0.29, "Hf": 0.01, "V": 0.69, "Sr": 0.01}, "threshold_shift_V": -0.569, "largest_force_left_eV_per_angstrom": 0.086, "dopants": {"Sr": {"effective_coordination_number": 5.33, "oxygen_bond_angstrom": 2.546, "share_of_its_oxygens_on_Si": 0.57, "share_of_its_oxygens_on_Hf": 0.57}, "V": {"effective_coordination_number": 3.84, "oxygen_bond_angstrom": 1.704, "share_of_its_oxygens_on_Si": 0.19, "share_of_its_oxygens_on_Hf": 0.69}}, "Si_O_Si_bridges": 41, "oxygens_on_one_Si": 14, "O_O_bonds": 0}, "structure_from_the_learned_potentials": {"cell_angstrom": [10.5, 10.5, 30.0], "elements": "Si O Si O O O O Si Si Si O Si Si O O O O O Si O O O Si Si O O Si O O Si Si O Si O O O O O Si O O Si O O O O O Si Si O O O O Si Si O O O O O O Si Si O O O O Si O Si O O O Hf Hf O Hf Hf O Hf Hf O O O O O O O O O Hf Hf Hf O O O O O O O Hf Hf Hf Hf O O O O Hf O O O Hf O O Hf O O O O O Hf O O O O O Hf O O O O Hf O Hf Hf Hf Hf O O O O O Hf O O V Sr O O O O Sr V Sr Sr O V O O V O O O O O", "tags": "1111100100001101100111010101011000010011100001010010110000011100101110112221112112112111112221111212111212121111121222121121221211121111121112211111111111111111111111", "positions_angstrom": [[6.214, 6.045, 9.607], [9.473, 1.22, 14.282], [4.133, 3.244, 11.114], [5.03, 9.437, 14.146], [7.733, 0.384, 12.17], [4.228, 0.771, 6.055], [3.615, 0.023, 8.41], [0.572, 6.918, 10.014], [8.544, 1.323, 6.171], [1.654, 8.799, 6.675], [7.317, 7.693, 6.152], [6.32, 3.353, 6.207], [8.58, 6.682, 11.462], [9.11, 1.805, 19.863], [10.498, 6.438, 8.596], [7.154, 6.173, 10.924], [7.394, 2.709, 10.222], [3.289, 8.769, 6.506], [4.272, 9.977, 7.025], [0.424, 8.435, 10.543], [8.372, 3.989, 12.52], [2.134, 6.707, 10.205], [1.027, 1.058, 5.886], [6.105, 2.98, 9.261], [3.034, 5.487, 8.072], [4.662, 2.454, 9.8], [7.544, 6.204, 6.795], [0.858, 1.247, 12.474], [8.376, 9.32, 8.035], [8.078, 1.326, 15.124], [8.217, 5.054, 13.758], [3.107, 3.1, 7.181], [0.102, 6.146, 7.016], [7.594, 2.522, 5.622], [7.888, 10.376, 5.755], [5.53, 1.6, 20.045], [9.104, 5.886, 6.488], [1.35, 9.315, 8.217], [2.248, 0.973, 11.651], [7.046, 0.129, 9.657], [9.978, 6.025, 10.922], [2.081, 4.222, 7.716], [1.308, 1.248, 7.492], [0.946, 4.78, 6.709], [2.177, 1.953, 5.108], [2.958, 2.399, 11.832], [8.712, 1.345, 7.815], [9.772, 9.339, 11.194], [7.343, 9.203, 6.755], [6.665, 4.953, 6.214], [5.448, 1.099, 11.731], [1.139, 9.95, 5.628], [2.974, 10.127, 12.162], [3.388, 5.864, 9.625], [8.544, 0.18, 8.939], [5.803, 9.532, 7.147], [6.145, 2.661, 7.686], [0.892, 7.412, 6.367], [7.179, 6.339, 8.374], [6.378, 10.35, 18.081], [1.288, 3.759, 9.043], [6.485, 0.01, 11.183], [2.012, 0.276, 8.603], [4.918, 3.121, 5.37], [3.48, 4.68, 10.73], [10.025, 1.533, 5.526], [1.77, 0.795, 10.101], [0.166, 0.347, 13.66], [5.797, 4.55, 9.353], [3.613, 2.255, 5.881], [4.765, 6.78, 9.683], [9.627, 0.108, 10.138], [1.967, 9.689, 23.043], [8.973, 8.018, 24.173], [0.234, 5.581, 22.565], [9.83, 6.18, 20.286], [8.996, 2.675, 21.941], [9.579, 2.562, 17.957], [8.982, 4.591, 23.07], [8.988, 8.15, 20.522], [5.534, 7.725, 20.406], [7.224, 6.772, 24.301], [8.164, 7.697, 18.761], [7.356, 1.146, 21.776], [5.471, 1.625, 23.747], [5.13, 7.654, 18.397], [5.086, 1.261, 15.643], [2.381, 1.793, 15.555], [0.347, 3.893, 17.092], [2.117, 9.872, 19.144], [3.714, 0.29, 23.58], [7.215, 0.289, 23.592], [5.47, 8.026, 24.167], [0.379, 0.911, 17.848], [3.751, 3.681, 21.507], [5.27, 3.634, 12.223], [0.418, 8.844, 20.739], [3.725, 9.212, 24.883], [8.644, 6.55, 13.07], [8.974, 1.621, 23.763], [7.285, 0.435, 19.799], [2.452, 7.486, 16.887], [3.661, 0.687, 19.772], [3.734, 5.584, 22.563], [3.794, 6.543, 20.719], [1.972, 1.625, 23.745], [7.042, 6.214, 20.577], [1.962, 7.119, 22.366], [1.856, 0.065, 16.7], [3.712, 1.176, 21.795], [8.43, 1.814, 16.616], [4.078, 9.206, 20.488], [2.002, 2.705, 21.964], [5.484, 4.598, 23.06], [9.472, 4.773, 14.793], [0.212, 0.287, 23.59], [5.464, 7.118, 22.361], [3.723, 6.77, 24.304], [6.794, 5.361, 14.357], [0.219, 9.207, 24.892], [2.135, 7.039, 18.717], [5.535, 9.957, 16.333], [7.213, 9.21, 24.892], [1.957, 1.789, 20.094], [1.983, 4.595, 23.062], [0.224, 6.767, 24.31], [7.251, 3.651, 21.532], [7.238, 5.582, 22.563], [0.246, 3.689, 21.517], [5.786, 9.048, 11.558], [7.486, 10.322, 15.354], [5.472, 9.69, 23.031], [6.921, 2.452, 12.364], [7.042, 9.124, 20.739], [8.335, 5.713, 18.97], [0.399, 0.291, 19.869], [5.494, 2.672, 21.934], [1.969, 8.021, 24.172], [3.496, 1.329, 17.823], [8.292, 3.835, 18.577], [0.169, 1.087, 21.772], [8.976, 7.114, 22.365], [8.967, 9.685, 23.046], [2.332, 8.049, 20.367], [1.396, 6.111, 15.757], [9.504, 6.229, 17.125], [4.329, 9.063, 12.672], [10.12, 3.238, 10.509], [8.5, 8.303, 11.187], [4.1, 3.831, 16.089], [1.075, 10.274, 14.814], [6.586, 8.088, 16.101], [8.999, 8.999, 17.043], [5.706, 6.864, 17.003], [7.384, 8.664, 13.617], [4.499, 5.192, 14.068], [0.938, 8.756, 16.844], [10.456, 5.265, 16.159], [9.094, 9.926, 19.361], [3.882, 7.511, 12.806], [3.823, 2.235, 16.3], [6.647, 5.619, 17.528], [7.125, 2.308, 14.313], [4.232, 6.56, 16.127], [10.045, 9.596, 12.766], [3.55, 9.301, 16.6]]}, "structure_after_r2SCAN": {"cell_angstrom": [10.5, 10.5, 30.0], "elements": "Si O Si O O O O Si Si Si O Si Si O O O O O Si O O O Si Si O O Si O O Si Si O Si O O O O O Si O O Si O O O O O Si Si O O O O Si Si O O O O O O Si Si O O O O Si O Si O O O Hf Hf O Hf Hf O Hf Hf O O O O O O O O O Hf Hf Hf O O O O O O O Hf Hf Hf Hf O O O O Hf O O O Hf O O Hf O O O O O Hf O O O O O Hf O O O O Hf O Hf Hf Hf Hf O O O O O Hf O O V Sr O O O O Sr V Sr Sr O V O O V O O O O O", "tags": "1111100100001101100111010101011000010011100001010010110000011100101110112221112112112111112221111212111212121111121222121121221211121111121112211111111111111111111111", "positions_angstrom": [[6.201, 6.059, 9.602], [9.336, 1.432, 14.08], [4.135, 3.241, 11.114], [5.109, 9.554, 14.19], [7.72, 0.426, 12.155], [4.228, 0.771, 6.055], [3.615, 0.023, 8.41], [0.561, 6.927, 10.019], [8.544, 1.323, 6.171], [1.654, 8.799, 6.675], [7.317, 7.693, 6.152], [6.32, 3.353, 6.207], [8.561, 6.708, 11.456], [9.143, 1.833, 19.868], [10.498, 6.438, 8.596], [7.133, 6.202, 10.923], [7.405, 2.729, 10.21], [3.289, 8.769, 6.506], [4.272, 9.977, 7.025], [0.431, 8.44, 10.573], [8.373, 4.016, 12.554], [2.119, 6.693, 10.214], [1.027, 1.058, 5.886], [6.111, 2.994, 9.259], [3.034, 5.487, 8.072], [4.671, 2.465, 9.793], [7.544, 6.204, 6.795], [0.89, 1.254, 12.537], [8.376, 9.32, 8.035], [8.036, 1.425, 15.087], [8.272, 5.095, 13.789], [3.107, 3.1, 7.181], [0.102, 6.146, 7.016], [7.594, 2.522, 5.622], [7.888, 10.376, 5.755], [5.529, 1.633, 20.048], [9.104, 5.886, 6.488], [1.35, 9.315, 8.217], [2.25, 0.966, 11.678], [7.045, 0.131, 9.653], [9.955, 6.043, 10.915], [2.081, 4.222, 7.716], [1.308, 1.248, 7.492], [0.946, 4.78, 6.709], [2.177, 1.953, 5.108], [2.954, 2.399, 11.818], [8.712, 1.345, 7.815], [9.776, 9.36, 11.202], [7.343, 9.203, 6.755], [6.665, 4.953, 6.214], [5.431, 1.109, 11.719], [1.139, 9.95, 5.628], [2.981, 10.137, 12.23], [3.377, 5.86, 9.626], [8.544, 0.18, 8.939], [5.803, 9.532, 7.147], [6.145, 2.661, 7.686], [0.892, 7.412, 6.367], [7.179, 6.339, 8.374], [6.508, 10.344, 18.115], [1.293, 3.76, 9.041], [6.476, 0.028, 11.178], [2.012, 0.276, 8.603], [4.918, 3.121, 5.37], [3.483, 4.676, 10.724], [10.025, 1.533, 5.526], [1.776, 0.758, 10.124], [0.048, 0.45, 13.688], [5.8, 4.561, 9.348], [3.613, 2.255, 5.881], [4.748, 6.786, 9.681], [9.627, 0.114, 10.137], [1.98, 9.739, 23.071], [8.986, 8.068, 24.201], [0.247, 5.631, 22.593], [9.983, 6.167, 20.447], [9.01, 2.726, 21.972], [9.674, 2.552, 17.904], [8.995, 4.642, 23.098], [9.024, 8.2, 20.568], [5.558, 7.769, 20.446], [7.236, 6.823, 24.329], [8.5, 7.695, 18.724], [7.353, 1.21, 21.805], [5.484, 1.675, 23.776], [5.338, 7.666, 18.403], [5.347, 1.33, 15.975], [2.687, 1.409, 15.36], [0.524, 3.69, 16.904], [2.134, 9.906, 19.159], [3.727, 0.34, 23.608], [7.228, 0.339, 23.62], [5.483, 8.076, 24.195], [0.352, 0.821, 17.854], [3.766, 3.729, 21.534], [5.277, 3.641, 12.215], [0.456, 8.89, 20.78], [3.738, 9.262, 24.911], [8.637, 6.583, 13.06], [8.986, 1.672, 23.791], [7.332, 0.493, 19.838], [2.626, 7.436, 16.9], [3.66, 0.748, 19.789], [3.747, 5.634, 22.591], [3.827, 6.59, 20.746], [1.985, 1.676, 23.773], [7.17, 6.334, 20.585], [1.975, 7.169, 22.394], [1.891, 0.015, 16.733], [3.722, 1.218, 21.816], [8.48, 1.93, 16.547], [4.113, 9.245, 20.471], [2.015, 2.755, 22.005], [5.497, 4.648, 23.088], [9.589, 4.873, 14.764], [0.226, 0.338, 23.618], [5.477, 7.168, 22.389], [3.736, 6.821, 24.332], [6.875, 5.383, 14.46], [0.232, 9.258, 24.92], [2.243, 7.069, 18.728], [5.656, 9.916, 16.396], [7.226, 9.26, 24.92], [1.953, 1.829, 20.127], [1.996, 4.646, 23.09], [0.237, 6.817, 24.338], [7.26, 3.718, 21.539], [7.251, 5.632, 22.591], [0.259, 3.71, 21.574], [5.803, 9.063, 11.592], [7.568, 10.382, 15.352], [5.485, 9.74, 23.059], [6.932, 2.474, 12.363], [7.076, 9.15, 20.737], [8.543, 5.738, 19.053], [0.412, 0.329, 19.921], [5.506, 2.72, 21.958], [1.982, 8.071, 24.2], [3.366, 1.402, 17.84], [8.522, 3.882, 18.616], [0.166, 1.129, 21.809], [8.989, 7.164, 22.393], [8.98, 9.735, 23.074], [2.359, 8.081, 20.381], [1.615, 6.025, 15.756], [9.815, 6.055, 17.24], [4.378, 9.127, 12.736], [10.106, 3.28, 10.518], [8.5, 8.33, 11.184], [3.967, 3.76, 16.003], [0.676, 10.407, 15.03], [6.764, 8.1, 16.117], [9.166, 9.179, 17.049], [5.922, 6.846, 17.023], [7.46, 8.725, 13.638], [4.57, 5.18, 14.103], [1.102, 8.669, 16.784], [10.662, 5.176, 16.131], [9.112, 9.968, 19.446], [3.955, 7.574, 12.927], [3.886, 2.152, 16.293], [6.868, 5.625, 17.578], [6.988, 2.35, 14.316], [4.433, 6.516, 16.182], [10.019, 9.654, 12.777], [3.666, 9.294, 16.661]]}, "run_times": ["melt and quench of 2 cells with the learned potential PET-MAD, 64 runs (166 atoms): 2,007 to 5,670 s each on 4 vCPUs (AMD EPYC, Intel Xeon).", "r²SCAN relaxation, 128 runs (166 atoms): 115 to 1,144 s each on 16 vCPUs (AMD EPYC, Intel Xeon).", "HSE06 single point, 4 runs (166 atoms): 723 to 1,045 s each on 16 vCPUs (AMD EPYC, Intel Xeon)."]}